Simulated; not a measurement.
{"formula": "Y5Cu2Au", "space_group": "I4/mcm", "property": "magnetic ground state among collinear orders", "method": {"name": "r²SCAN", "program": "dft", "known_error": "On metals with no moment on V to Ni or in an f shell in our tests, it told rightly whether a magnet has a net moment or is an antiferromagnet in 4 of 7, gave moments to 7 of 18 that have no magnetic order, and made weak magnets' moments several times too large. Its competing phases and elements may have used any of our builds. Put on one zero, their energies agreed within 0.13 meV per atom in nine of ten, but about one magnetic run in fifty ended in another state."}, "notes": ["The moments are spins alone, and a site's is that within a sphere whose radius is about 0.4 of its atom's shortest bond.", "A label such as Y2 counts that element's sites, in the structure's order.", "The values with spin–orbit coupling rest on a further run, with no atom moved and the spins started along c. All the others leave it out."], "caution": "Some of these results are doubtful; see the notes after them.", "values": {"magnetic_order": "ferromagnetic", "kind_of_order_is_decided_in_this_method": false, "net_moment_μB_per_formula_unit": 1.54, "magnetisation_T": 0.091, "site_moments_μB": {"Y2": 0.14, "Au": 0.04}, "spin_polarisation_at_fermi_level_percent": -14, "with_spin_orbit": {"net_spin_moment_μB_per_formula_unit": 1.49}, "without_it_on_the_same_k_points": {"net_spin_moment_μB_per_formula_unit": 1.64}, "list_of_orders": [{"order": "parallel spins", "energy_meV_per_magnetic_atom": 0}, {"order": "no moments", "energy_meV_per_magnetic_atom": 5.6}]}, "structure": {"cell": {"a": 7.157, "c": 15.392}, "sites": [["Y", "4c", 0, 0, 0], ["Y", "16l", 0.1711, 0.6711, 0.1482], ["Cu", "8h", 0.3796, 0.8796, 0], ["Au", "4a", 0, 0, 0.25]], "relaxed_in": "r²SCAN", "starting_structure": "a calculated one from the Alexandria database"}, "ground_state": {"method": "r²SCAN", "program": "dft", "energy_above_hull_meV_per_atom": 48}, "notes_on_the_results": {"notes": ["By their coarse meshes of k-points, the list's energies can be several meV off.", "The polarisation is averaged over about 0.1 eV, and is negative since it favours the minority spin.", "The magnetic order is undecided, since the lowest states are too close to rank with confidence. One of them has no moments, and the values are for another. DFT often gives a metal weak moments that the real one lacks, so this one's may not be real.", "No state is clearly lower than this one, of those found from seven collinear starts. The list's distances and energies, per magnetic atom, are from rougher runs with fewer k-points, on the structure relaxed from parallel spins. With the two compared states relaxed and with the full k-points, the best other state lies 3.7 meV per magnetic atom higher. One rougher run, whose opposed spins are slight within the atomic spheres, ended 2.7 meV per magnetic atom above parallel spins, and isn't counted among the other states. The atoms that count as magnetic here are 4/5 of the Y."]}}